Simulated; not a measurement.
{"formula": "Li2PbUO6", "space_group": "R3", "property": "Bader charges", "method": {"name": "r²SCAN, with Bader's analysis of the density", "program": "our DFT code", "known_error": "In our tests on over 100 crystals, our DFT code's and VASP's mean charges of an element differed by 0.01 e in the median, and by about 0.3 e at most, in perchlorates, where our DFT code's match a calculation with all the electrons."}, "notes": ["A Bader charge is not an oxidation state: in a salt it's usually smaller, and in an alloy it also counts how the atoms share the space.", "Our own script averages the atoms' charges, and gives any maximum of the density on a bond between two like atoms of a non-metal or metalloid to those atoms.", "The values leave out spin–orbit coupling.", "The remaining notes are on the crystal's structure and ground state.", "Where empty 5f levels set the gap, that in r²SCAN can be far narrower than a hybrid functional's, and we haven't tested it against measurement.", "With spin–orbit coupling a gap in r²SCAN is usually too narrow, so it needn't be nearer the real one than the gap without."], "values": {"mean_charges_e": {"Li": 0.91, "Pb": 2.19, "U": 3.01, "O": -1.17}, "mean_basin_volumes_Å3": {"Li": 3.2, "Pb": 13.8, "U": 14.2, "O": 14.5}}, "structure": {"cell": {"a": 5.358, "c": 14.667}, "sites": [["Li", "3a", 0, 0, 0], ["Li", "3a", 0, 0, 0.493], ["Pb", "3a", 0, 0, 0.2166], ["U", "3a", 0, 0, 0.7145], ["O", "9b", 0.0245, 0.6838, 0.789], ["O", "9b", 0.0299, 0.3564, 0.2936]], "relaxed_in": "r²SCAN", "starting_structure": "a calculated one from the Alexandria database"}, "ground_state": {"method": "r²SCAN", "program": "our DFT code", "energy_above_hull_meV_per_atom": 40, "magnetic_order": "none"}, "run_times": {"this_property": ["Our DFT code, r²SCAN single point with Bader charges (10 atoms, 7×7×7 k-mesh): 29 s on 4 vCPUs (Intel Xeon)."]}}